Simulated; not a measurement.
{"formula": "FeAlO3", "space_group": "Pnma", "property": "magnetic ordering temperature, exchange couplings and magnons", "method": {"name": "r²SCAN linear response, with a classical Monte Carlo", "program": "The DFT code and UppASD 6.0.2"}, "notes": ["The spins are turned slightly, with all the electrons free to relax, and the energy is mapped on E = −Σ J e·e over pairs of unit vectors, so a positive J favours parallel spins.", "The magnons are from linear spin-wave theory without anisotropy.", "The response leaves out the U with which the crystal was relaxed.", "The Curie–Weiss temperature is much rougher than an ordering temperature, and can have the wrong sign where couplings compete.", "A coupling's neighbours are the number of such pairs that an atom of its first site has, on average.", "With the same couplings, quantum spins S would have mean-field and Curie–Weiss temperatures (S + 1)/S times as large as these classical ones.", "The remaining notes are on the crystal's structure and ground state.", "In our tests on oxides, the gap in r²SCAN with a U missed measured ones by 0.5 eV on average, and was about as often too wide as too narrow.", "r²SCAN+U can choose the wrong magnetic order, or give one to a crystal that really has none."], "structure": {"cell": {"a": 5.071, "b": 7.271, "c": 4.814}, "sites": [["Fe", "4c", 0.0635, 0.25, 0.4754], ["Al", "4a", 0, 0, 0], ["O", "4c", 0.4379, 0.25, 0.639], ["O", "8d", 0.1942, 0.572, 0.6907]], "relaxed_in": "r²SCAN+U (U = 2.5 eV on Fe)", "starting_structure": "a calculated one from the Alexandria database"}, "values": {"neel_temperature_K": 250, "mean_field_temperature_K": 411, "curie_weiss_temperature_K": -524, "model_keeps_the_order": true, "magnon_bandwidth_meV": 47, "fastest_magnon_speed_km_per_s": 14, "slowest_magnon_speed_km_per_s": 10.0, "mean_spins_with_what_they_induce_μB": {"Fe": 4.87}, "chief_couplings": [{"pair": "Fe–Fe", "distance_Å": 3.34, "neighbours": 2, "spins": "opposed", "J_meV": -7.5}, {"pair": "Fe–Fe", "distance_Å": 3.66, "neighbours": 2, "spins": "opposed", "J_meV": -35.0}, {"pair": "Fe–Fe", "distance_Å": 3.7, "neighbours": 2, "spins": "parallel", "J_meV": -4.3}, {"pair": "Fe–Fe", "distance_Å": 4.75, "neighbours": 4, "spins": "opposed", "J_meV": -9.0}, {"pair": "Fe–Fe", "distance_Å": 5.07, "neighbours": 2, "spins": "parallel", "J_meV": 0.9}, {"pair": "Fe–Fe", "distance_Å": 5.88, "neighbours": 2, "spins": "parallel", "J_meV": -1.9}]}, "ground_state": {"method": "r²SCAN+U", "program": "dft", "energy_above_hull_meV_per_atom": 74, "magnetic_order": "antiferromagnetic"}, "notes_on_the_results": {"notes": ["In this calculation it is an insulator.", "All of one atom's couplings add up to: Fe +106 meV. In such a sum each counts as positive where it favours this order. The model fades them out between 7 and 14 Å, and each sum is of the faded ones, though the chief couplings are given whole. In the model, parallel spins lie 121 meV per spin above this order, with the structure held.", "In the model this order is stable against every small turn, so no spiral, canting or other order lies lower.", "The response is on a k-mesh of 96 points, with a smearing of 0.05 eV.", "For Cr, Mn, Fe and Ni, r²SCAN's couplings are usually too strong (judging by Alaei et al., arXiv:2504.15764). Classical spins order too low, which partly hides that in the temperature.", "The remaining notes are on the crystal's structure and ground state.", "Another structure of this formula, one from the Materials Project in space group Pna2_1, lies 53 meV per atom below the crystal."]}, "run_times": {"this_property": ["r²SCAN single point (20 atoms, 90 k-points, spin-polarised, light settings): 7 s on 16 vCPUs (Intel Xeon).", "r²SCAN single point with exchange couplings (20 atoms, 96 k-points, spin-polarised): 3.4 min on 16 vCPUs (Intel Xeon).", "UppASD, classical Heisenberg Monte Carlo temperature scan with the model's ground state and spin waves (4 spins and 504 couplings per cell, supercells of some thousands of spins): 2.0 min on 2 vCPUs (Intel Xeon).", "Together these used 61 vCPU-minutes."]}}